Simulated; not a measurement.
{"material": "amorphous SiO₂/largely crystalline HfO₂ with an oxide layer of 75% Al and 25% Hg", "family": "dipole layers between amorphous silica and largely crystalline hafnia", "design": {"dopant": "Al", "codopant": "Hg", "share": 25}, "added_cations_1e14_per_cm2": {"Al": 5.44, "Hg": 1.81}, "method": "Learned potentials made this structure. NEP89 quenched the two films, and PET-MAD relaxed them, and then, with every mass set to 25 u, melted the middle of the stack at 5000 K, held it at 3200 K for 4.5 ps, cooled it to 1400 K in 9 ps and then to 100 K, and relaxed it. r²SCAN at 500 eV (PAW, Γ point, dipole correction) then relaxed it for up to 12 steps, towards 0.12 eV/Å. Atoms tagged 0 stayed where the potentials put them, and those tagged 2 moved as one body. The undoped stacks' and crystalline oxides' values were calculated beforehand in the DFT code, with the same PAW files. A threshold shift is the vacuum step of a blank, which is the same stack with a layer of HfO₂, less this stack's.", "check_against_measurements": "This method missed its check: for six elements, differences between mean shifts were 0.32 V off, where 0.25 was allowed and predicting no change gives 0.44. That supports a large change's direction, and not its size. The other quantities are unchecked. Measured with Al alone, in other stacks: +40 mV for each 10¹⁴/cm² (Suarez-Segovia et al., IEEE Electron Device Letters), and +0.12 V for 0.56 nm of its oxide (Zheng et al., IEEE Transactions on Electron Devices, 2022). No measured shift was compared for Hg.", "limits": "There is no silicon channel, gate metal or fixed charge, and the layer was put at the interface by hand. The potentials have no explicit long-range electrostatics. PET-MAD's energies favour large dipoles more than r²SCAN's do, so it probably exaggerates differences between layers. The slab's free faces can set its gap. The melt's height is fixed by an assumed volume for each oxide, which the added thickness mostly repeats.", "note": "This is one small glass. Its step scatters from glass to glass by 0.6 to 1.2 V, depending on the layer, so only the mean of many is a prediction. A state's shares are as the DFT code divides it among the atoms, and another division would give other shares.", "zero_of_the_shifts": "The blank only adds HfO₂ to HfO₂, which should shift nothing, yet its vacuum step lies 0.26 ± 0.05 V from that of the stack with no layer, for an unknown cause. So the zero of these shifts is unsure by about that much, and those from the blank were mostly more negative than the measured ones.", "threshold_shift_of_all_cells_V": {"mean": -0.363, "standard_error": 0.088, "cells": 101, "mean_from_the_stack_with_no_layer": -0.082}, "r2SCAN": {"vacuum_step_hafnia_less_silica_eV": -0.168, "slab_gap_eV": 1.122, "highest_filled_state_shares": {"O": 0.95, "Si": 0.0, "Hf": 0.05, "Al": 0.0, "Hg": 0.0}, "lowest_empty_state_shares": {"O": 0.45, "Si": 0.03, "Hf": 0.01, "Al": 0.01, "Hg": 0.49}, "threshold_shift_V": -1.122, "largest_force_left_eV_per_angstrom": 0.331, "dopants": {"Al": {"effective_coordination_number": 3.93, "oxygen_bond_angstrom": 1.79, "share_of_its_oxygens_on_Si": 0.24, "share_of_its_oxygens_on_Hf": 0.86}, "Hg": {"effective_coordination_number": 2.58, "oxygen_bond_angstrom": 2.15, "share_of_its_oxygens_on_Si": 0.83, "share_of_its_oxygens_on_Hf": 0.33}}, "Si_O_Si_bridges": 43, "oxygens_on_one_Si": 10, "O_O_bonds": 0}, "structure_from_the_learned_potentials": {"cell_angstrom": [10.5, 10.5, 29.0], "elements": "O Si O Si O O O Si Si Si Si O O O O O O O Si O O O O O O O O Si Si O O O Si Si Si Si O O O O O Si O Si Si O O Si O O O Si Si Si O O Si O O O O O O O O O O Si Si O O Si O O O Hf Hf O O O O Hf Hf O O Hf O O O Hf Hf O Hf O O O O O O Hf Hf Hf O Hf Hf O O O O O O O O O Hf Hf Hf O O O O Hf Hf O O O Hf O O Hf O Hf Hf O Hf O O O O Hf O O O O O Al Al O Al O O O Al O Al O Hg O Al O Hg O O", "tags": "0001110010001000011100110010001011000011000011100001111111001111101111101221112211222212211111211122221112111111111222212222221111212121221222221111111111111111111", "positions_angstrom": [[5.39, 8.342, 6.034], [2.246, 3.444, 6.118], [2.34, 6.485, 8.102], [2.265, 8.941, 13.643], [9.123, 5.269, 10.847], [8.206, 7.851, 17.375], [1.194, 2.421, 5.4], [0.856, 8.887, 6.616], [7.868, 4.416, 10.308], [4.861, 2.137, 6.732], [2.404, 6.354, 6.473], [0.125, 1.775, 7.725], [9.681, 9.393, 10.722], [1.341, 10.381, 6.179], [5.27, 7.155, 8.35], [6.27, 3.005, 6.744], [5.158, 4.375, 8.593], [3.581, 2.955, 10.566], [2.694, 1.588, 10.873], [9.149, 7.68, 12.679], [3.773, 2.955, 5.825], [7.704, 4.504, 8.628], [8.99, 10.262, 13.191], [3.744, 2.236, 14.345], [3.962, 6.274, 6.104], [1.108, 8.76, 8.214], [2.561, 8.111, 10.213], [6.443, 4.4, 7.597], [5.823, 9.786, 6.648], [7.312, 9.922, 6.059], [7.567, 0.342, 10.552], [1.628, 7.661, 5.878], [8.386, 7.075, 13.973], [6.039, 5.442, 12.536], [0.986, 2.712, 8.705], [5.941, 8.342, 9.205], [6.418, 5.698, 6.605], [5.719, 9.681, 8.276], [3.448, 0.178, 10.607], [3.541, 5.255, 15.682], [4.353, 1.982, 8.284], [0.433, 1.247, 6.222], [5.031, 0.62, 6.174], [8.786, 10.09, 6.612], [9.793, 9.147, 12.359], [5.105, 8.608, 10.545], [3.432, 8.878, 12.522], [1.553, 7.498, 9.116], [9.752, 8.802, 6.349], [9.444, 0.815, 5.76], [1.853, 4.984, 5.783], [2.363, 1.428, 13.969], [0.171, 5.148, 10.438], [3.627, 9.092, 10.956], [0.866, 9.071, 12.81], [2.15, 1.624, 12.382], [7.063, 1.742, 11.161], [6.014, 2.359, 10.107], [0.121, 3.906, 9.353], [8.699, 10.322, 8.227], [7.528, 8.352, 9.545], [6.594, 5.136, 11.01], [4.792, 6.471, 12.463], [0.416, 6.615, 9.776], [1.469, 1.701, 9.851], [2.088, 3.343, 7.717], [1.2, 4.871, 11.648], [8.417, 9.738, 9.743], [4.75, 3.02, 9.433], [8.182, 2.937, 10.99], [6.401, 1.542, 12.611], [5.295, 6.881, 6.748], [4.702, 1.298, 17.208], [7.74, 0.593, 23.596], [7.411, 9.343, 21.782], [5.075, 5.76, 19.036], [6.447, 8.468, 16.48], [8.595, 0.433, 19.953], [10.18, 0.598, 23.545], [4.883, 9.35, 21.586], [1.609, 7.724, 17.267], [0.127, 0.915, 16.288], [1.049, 4.093, 22.071], [2.489, 4.092, 23.598], [4.93, 7.598, 23.544], [8.885, 5.843, 23.171], [7.228, 2.142, 18.049], [7.739, 4.093, 23.6], [2.162, 2.343, 21.783], [8.77, 2.281, 19.342], [3.339, 7.088, 16.404], [4.377, 8.97, 16.233], [4.004, 3.414, 16.226], [3.184, 6.061, 18.554], [2.49, 0.592, 23.597], [5.448, 4.084, 13.112], [10.152, 9.268, 18.242], [1.192, 0.628, 19.927], [7.412, 2.345, 21.784], [3.634, 5.843, 23.172], [3.635, 9.342, 23.171], [6.299, 4.095, 22.072], [8.564, 7.394, 20.123], [1.472, 9.386, 19.01], [8.433, 9.087, 19.228], [2.162, 9.343, 21.783], [5.964, 4.149, 20.002], [5.796, 7.513, 19.938], [7.562, 8.309, 14.704], [1.307, 4.313, 19.82], [9.954, 9.54, 15.693], [8.748, 4.196, 19.793], [6.83, 10.37, 15.749], [1.367, 7.592, 19.989], [5.308, 2.404, 19.131], [1.048, 0.593, 22.072], [8.885, 2.344, 23.173], [10.18, 4.099, 23.541], [10.134, 2.35, 21.587], [2.294, 3.045, 17.14], [7.74, 7.593, 23.597], [1.049, 7.594, 22.069], [8.885, 9.343, 23.172], [2.489, 7.592, 23.595], [10.133, 9.352, 21.585], [10.133, 5.852, 21.586], [5.154, 9.372, 19.569], [1.85, 0.183, 17.214], [5.904, 0.646, 20.034], [10.086, 7.626, 16.739], [2.162, 5.842, 21.783], [1.674, 2.516, 18.931], [6.299, 7.593, 22.071], [6.036, 2.697, 15.407], [6.298, 0.593, 22.071], [6.618, 9.483, 18.244], [7.412, 5.842, 21.785], [10.18, 7.598, 23.542], [4.983, 4.044, 17.813], [3.634, 2.342, 23.173], [4.884, 2.349, 21.589], [4.929, 4.097, 23.544], [4.93, 0.595, 23.543], [4.883, 5.852, 21.587], [3.453, 2.052, 19.429], [3.619, 10.418, 16.998], [6.968, 1.55, 16.368], [3.485, 9.477, 18.614], [1.494, 6.028, 19.085], [10.26, 2.037, 18.013], [8.721, 1.348, 15.684], [5.37, 6.846, 17.273], [8.4, 10.127, 14.837], [1.06, 1.868, 14.808], [5.522, 2.512, 13.752], [10.33, 6.138, 18.381], [9.541, 3.665, 13.731], [2.42, 7.72, 14.66], [9.291, 5.832, 19.867], [9.468, 6.604, 15.105], [2.997, 5.666, 12.108], [7.276, 5.995, 13.475], [2.575, 10.369, 14.406]]}, "structure_after_r2SCAN": {"cell_angstrom": [10.5, 10.5, 29.0], "elements": "O Si O Si O O O Si Si Si Si O O O O O O O Si O O O O O O O O Si Si O O O Si Si Si Si O O O O O Si O Si Si O O Si O O O Si Si Si O O Si O O O O O O O O O O Si Si O O Si O O O Hf Hf O O O O Hf Hf O O Hf O O O Hf Hf O Hf O O O O O O Hf Hf Hf O Hf Hf O O O O O O O O O Hf Hf Hf O O O O Hf Hf O O O Hf O O Hf O Hf Hf O Hf O O O O Hf O O O O O Al Al O Al O O O Al O Al O Hg O Al O Hg O O", "tags": "0001110010001000011100110010001011000011000011100001111111001111101111101221112211222212211111211122221112111111111222212222221111212121221222221111111111111111111", "positions_angstrom": [[5.39, 8.342, 6.034], [2.246, 3.444, 6.118], [2.34, 6.485, 8.102], [2.205, 8.98, 13.568], [9.118, 5.208, 10.864], [8.005, 7.79, 17.161], [1.194, 2.421, 5.4], [0.856, 8.887, 6.616], [7.831, 4.438, 10.309], [4.861, 2.137, 6.732], [2.404, 6.354, 6.473], [0.125, 1.775, 7.725], [9.694, 9.456, 10.637], [1.341, 10.381, 6.179], [5.27, 7.155, 8.35], [6.27, 3.005, 6.744], [5.158, 4.375, 8.593], [3.655, 2.864, 10.589], [2.743, 1.494, 10.753], [9.066, 7.746, 12.537], [3.773, 2.955, 5.825], [7.704, 4.504, 8.628], [8.909, 10.339, 13.04], [3.503, 2.301, 14.12], [3.962, 6.274, 6.104], [1.108, 8.76, 8.214], [2.557, 8.08, 10.236], [6.443, 4.4, 7.597], [5.823, 9.786, 6.648], [7.312, 9.922, 6.059], [7.531, 0.353, 10.505], [1.628, 7.661, 5.878], [8.307, 7.104, 13.827], [5.972, 5.471, 12.446], [0.986, 2.712, 8.705], [5.941, 8.342, 9.205], [6.418, 5.698, 6.605], [5.719, 9.681, 8.276], [3.534, 0.133, 10.417], [3.25, 5.177, 15.495], [4.353, 1.982, 8.284], [0.433, 1.247, 6.222], [5.031, 0.62, 6.174], [8.786, 10.09, 6.612], [9.762, 9.182, 12.255], [5.122, 8.568, 10.56], [3.416, 9.056, 12.495], [1.553, 7.498, 9.116], [9.752, 8.802, 6.349], [9.444, 0.815, 5.76], [1.853, 4.984, 5.783], [2.171, 1.412, 13.79], [0.174, 5.143, 10.443], [3.641, 9.08, 10.918], [0.809, 9.139, 12.733], [2.069, 1.395, 12.196], [6.946, 1.697, 11.133], [6.151, 2.494, 9.992], [0.121, 3.906, 9.353], [8.699, 10.322, 8.227], [7.527, 8.348, 9.545], [6.561, 5.211, 10.92], [4.733, 6.505, 12.475], [0.409, 6.611, 9.784], [1.502, 1.668, 9.781], [2.088, 3.343, 7.717], [1.173, 4.835, 11.659], [8.395, 9.736, 9.705], [4.762, 3.027, 9.412], [8.128, 2.92, 11.239], [6.175, 1.465, 12.518], [5.295, 6.881, 6.748], [4.403, 1.29, 16.922], [7.504, 0.536, 23.351], [7.175, 9.286, 21.538], [4.887, 5.708, 18.852], [6.271, 8.428, 16.305], [8.348, 0.383, 19.765], [9.944, 0.541, 23.3], [4.647, 9.292, 21.342], [1.451, 7.775, 17.041], [0.037, 0.988, 16.145], [0.813, 4.036, 21.827], [2.252, 4.035, 23.353], [4.694, 7.54, 23.3], [8.649, 5.786, 22.927], [7.002, 2.102, 17.825], [7.503, 4.036, 23.355], [1.926, 2.286, 21.539], [8.494, 2.238, 19.209], [3.174, 7.016, 16.238], [4.218, 8.932, 16.018], [3.658, 3.327, 16.107], [2.98, 6.028, 18.327], [2.253, 0.535, 23.353], [5.394, 4.056, 12.868], [9.947, 9.161, 18.107], [0.972, 0.575, 19.687], [7.176, 2.287, 21.54], [3.398, 5.785, 22.928], [3.399, 9.284, 22.927], [6.063, 4.037, 21.828], [8.329, 7.319, 19.887], [1.282, 9.304, 18.831], [8.213, 9.044, 19.076], [1.925, 9.286, 21.538], [5.781, 4.093, 19.748], [5.579, 7.464, 19.693], [7.439, 8.341, 14.492], [1.085, 4.256, 19.592], [9.738, 9.691, 15.609], [8.538, 4.17, 19.509], [6.76, 10.403, 15.62], [1.173, 7.515, 19.758], [5.074, 2.36, 18.93], [0.812, 0.536, 21.827], [8.649, 2.286, 22.928], [9.944, 4.041, 23.297], [9.898, 2.293, 21.343], [1.871, 2.849, 16.856], [7.504, 7.536, 23.352], [0.813, 7.536, 21.825], [8.649, 9.286, 22.927], [2.253, 7.534, 23.351], [9.897, 9.295, 21.341], [9.897, 5.795, 21.342], [4.925, 9.32, 19.342], [1.616, 0.125, 16.992], [5.654, 0.596, 19.78], [9.923, 7.567, 16.655], [1.926, 5.785, 21.538], [1.396, 2.435, 18.777], [6.063, 7.536, 21.827], [5.811, 2.722, 15.216], [6.062, 0.535, 21.826], [6.408, 9.428, 18.038], [7.176, 5.785, 21.541], [9.944, 7.541, 23.298], [4.683, 3.998, 17.613], [3.398, 2.285, 22.929], [4.648, 2.292, 21.344], [4.693, 4.04, 23.3], [4.694, 0.538, 23.299], [4.647, 5.795, 21.343], [3.203, 2.074, 19.143], [3.392, 10.359, 16.74], [6.748, 1.597, 16.151], [3.275, 9.468, 18.375], [1.316, 5.94, 18.927], [9.955, 1.942, 17.828], [8.54, 1.548, 15.243], [5.188, 6.789, 17.04], [8.25, 10.086, 14.69], [0.757, 1.908, 14.412], [5.27, 2.537, 13.598], [10.168, 6.092, 18.169], [8.934, 2.351, 13.304], [2.323, 7.668, 14.449], [9.076, 5.787, 19.648], [9.391, 6.65, 14.93], [2.925, 5.682, 12.184], [7.239, 5.971, 13.357], [2.409, 10.408, 14.413]]}, "run_times": ["melt and quench of 2 cells with the learned potential PET-MAD, 64 runs (163 atoms): 2,232 to 5,127 s each on 4 vCPUs (AMD EPYC, Intel Xeon).", "r²SCAN relaxation, 123 runs (163 atoms): 96 to 1,731 s each on 16 vCPUs (AMD EPYC, Intel Xeon).", "HSE06 single point, 3 runs (163 atoms): 412 to 767 s each on 16 vCPUs (AMD EPYC, Intel Xeon)."]}